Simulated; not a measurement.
{"formula": "CaAu3InAl", "space_group": "C2/c", "property": "Bader charges", "method": {"name": "r²SCAN, with Bader's analysis of the density", "program": "our DFT code", "known_error": "In our tests on over 100 crystals, our DFT code's and VASP's mean charges of an element differed by 0.01 e in the median, and by about 0.3 e at most, in perchlorates, where our DFT code's match a calculation with all the electrons."}, "notes": ["Sites are numbered by element in the order of the structure's list, and are given only where an element's atoms differ by 0.05 e or more.", "A Bader charge is not an oxidation state: in a salt it's usually smaller, and in an alloy it also counts how the atoms share the space.", "Our own script averages the atoms' charges, and gives any maximum of the density on a bond between two like atoms of a non-metal or metalloid to those atoms.", "Electrons between the atoms, as in an electride, count as an atom's unless the density has a maximum there.", "The values leave out spin–orbit coupling."], "values": {"mean_charges_e": {"Ca": 1.45, "Au": -1.3, "In": 0.56, "Al": 1.89}, "charges_of_unlike_sites_e": {"Au1": -1.07, "Au2": -1.42}, "mean_basin_volumes_Å3": {"Ca": 13.9, "Au": 29.0, "In": 21.7, "Al": 7.5}}, "structure": {"cell": {"a": 6.398, "b": 14.171, "c": 6.042, "beta": 108.27}, "sites": [["Ca", "4e", 0, 0.2303, 0.25], ["Au", "4e", 0, 0.8045, 0.25], ["Au", "8f", 0.2131, 0.4252, 0.4244], ["In", "4e", 0, 0.6096, 0.25], ["Al", "4e", 0, 0.988, 0.25]], "relaxed_in": "r²SCAN", "starting_structure": "a calculated one from the Alexandria database"}, "ground_state": {"method": "r²SCAN", "program": "our DFT code", "energy_above_hull_meV_per_atom": 97, "magnetic_order": "none"}, "run_times": {"this_property": ["Our DFT code, r²SCAN single point with Bader charges (12 atoms, 336 k-points): 35 s on 16 vCPUs (Intel Xeon)."]}}